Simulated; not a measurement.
{"formula": "ScPdCuGa", "space_group": "F-43m", "property": "Bader charges", "method": {"name": "r²SCAN, with Bader's analysis of the density", "program": "our DFT code", "known_error": "In our tests on over 100 crystals, our DFT code's and VASP's mean charges of an element differed by 0.01 e in the median, and by about 0.3 e at most, in perchlorates, where our DFT code's match a calculation with all the electrons."}, "notes": ["A Bader charge is not an oxidation state: in a salt it's usually smaller, and in an alloy it also counts how the atoms share the space.", "Our own script averages the atoms' charges, and gives any maximum of the density on a bond between two like atoms of a non-metal or metalloid to those atoms.", "Electrons between the atoms, as in an electride, count as an atom's unless the density has a maximum there."], "structure": {"cell": {"a": 6.254}, "sites": [["Sc", "4a", 0, 0, 0], ["Pd", "4c", 0.25, 0.25, 0.25], ["Cu", "4d", 0.75, 0.75, 0.75], ["Ga", "4b", 0.5, 0.5, 0.5]], "relaxed_in": "r²SCAN", "starting_structure": "a calculated one from the Open Quantum Materials Database"}, "values": {"mean_charges_e": {"Sc": 1.58, "Pd": -1.1, "Cu": -0.45, "Ga": -0.03}, "mean_basin_volumes_Å3": {"Sc": 10.2, "Pd": 20.1, "Cu": 15.3, "Ga": 15.6}}, "ground_state": {"method": "r²SCAN", "program": "our DFT code", "energy_above_hull_meV_per_atom": 53, "magnetic_order": "none"}, "run_times": {"this_property": ["Our DFT code, r²SCAN single point with Bader charges (4 atoms, 15×15×15 k-mesh): 13 s on 4 vCPUs (AMD EPYC)."]}}